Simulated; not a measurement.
{"formula": "CaZnSn", "space_group": "Pnma", "property": "Bader charges", "method": {"name": "r²SCAN, with Bader's analysis of the density", "program": "our DFT code", "known_error": "In our tests on over 100 crystals, our DFT code's and VASP's mean charges of an element differed by 0.01 e in the median, and by about 0.3 e at most, in perchlorates, where our DFT code's match a calculation with all the electrons."}, "notes": ["A Bader charge is not an oxidation state: in a salt it's usually smaller, and in an alloy it also counts how the atoms share the space.", "Our own script averages the atoms' charges, and gives any maximum of the density on a bond between two like atoms of a non-metal or metalloid to those atoms.", "Electrons between the atoms, as in an electride, count as an atom's unless the density has a maximum there.", "The values leave out spin–orbit coupling."], "caution": "The crystal's structure or ground state is in some doubt; see the notes after the results.", "values": {"mean_charges_e": {"Ca": 1.36, "Zn": -0.21, "Sn": -1.15}, "mean_basin_volumes_Å3": {"Ca": 15.0, "Zn": 20.5, "Sn": 35.8}}, "structure": {"cell": {"a": 7.678, "b": 4.647, "c": 7.988}, "sites": [["Ca", "4c", 0.0017, 0.25, 0.2101], ["Zn", "4c", 0.3256, 0.25, 0.9166], ["Sn", "4c", 0.2142, 0.25, 0.5908]], "relaxed_in": "r²SCAN", "starting_structure": "a calculated one from the Open Quantum Materials Database"}, "ground_state": {"method": "r²SCAN", "program": "our DFT code", "energy_above_hull_meV_per_atom": 23, "magnetic_order": "none"}, "notes_on_the_results": {"notes": ["The remaining notes are on the crystal's structure and ground state.", "The crystal lies 23 meV per atom above another structure of this formula, a measured one (COD 1527393) in space group P6_3mc."]}, "run_times": {"this_property": ["Our DFT code, r²SCAN single point with Bader charges (12 atoms, 320 k-points): 22 s on 16 vCPUs (Intel Xeon)."]}}